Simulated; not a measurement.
{"formula": "Ba2YUO6", "space_group": "I4/m", "property": "magnetic ground state among collinear orders", "method": {"name": "r²SCAN+U (U = 1 eV on uranium)", "program": "dft", "known_error": "On oxides and halides of Ce and uranium we have tested it on only two measured magnets, which are too few to give its error."}, "notes": ["The moments are spins alone, and a site's is that within a sphere whose radius is about 0.4 of its atom's shortest bond.", "The values with spin–orbit coupling rest on a further run, with no atom moved and the spins started along c. All the others leave it out. A small change in an actinide's spin doesn't show that the coupling matters little.", "The moments on uranium are the spins alone, without the orbital moment, which opposes the spin and is usually as large or larger. The real moments on uranium, and their order, may be quite different, or they may vanish.", "In our tests on UO₂, CeO₂ and CeF₃, the gap in r²SCAN+U was about 1 to 3 eV too narrow (against the measured gaps in Chen and Kaltsoyannis, J. Phys. Chem. C 126, 11426, 2022; Lukens et al., Chemical Science, 2023; and Itoh et al., Journal of Luminescence, 2009).", "With spin–orbit coupling a gap in r²SCAN+U is usually too narrow, so it needn't be nearer the real one than the gap without."], "caution": "Some of these results are doubtful; see the notes after them.", "structure": {"cell": {"a": 6.117, "c": 8.814}, "sites": [["Ba", "4d", 0, 0.5, 0.25], ["Y", "2a", 0, 0, 0], ["U", "2b", 0, 0, 0.5], ["O", "4e", 0, 0, 0.2554], ["O", "8h", 0.2042, 0.3078, 0]], "relaxed_in": "r²SCAN+U (U = 1 eV on uranium)", "starting_structure": "a calculated one from the Alexandria database"}, "values": {"magnetic_order": "ferromagnetic", "kind_of_order_is_decided_in_this_method": false, "net_moment_μB_per_formula_unit": 1.0, "magnetisation_T": 0.071, "site_moments_μB": {"U": 0.9}, "with_spin_orbit": {"sizes_of_spin_moments_μB": {"U": 0.84}, "net_spin_moment_μB_per_formula_unit": 0.95}, "without_it_on_the_same_k_points": {"sizes_of_spin_moments_μB": {"U": 0.9}, "net_spin_moment_μB_per_formula_unit": 1.0}, "list_of_orders": [{"order": "spins opposed in none of the U–U pairs at 6.12 Å and all at 6.17 Å", "energy_meV_per_magnetic_atom": -0.4}, {"order": "spins opposed in half of the U–U pairs at 6.12 Å and half at 6.17 Å", "energy_meV_per_magnetic_atom": -0.4}, {"order": "parallel spins", "energy_meV_per_magnetic_atom": 0}, {"order": "spins opposed in all of the U–U pairs at 6.12 Å and half at 6.17 Å", "energy_meV_per_magnetic_atom": 0.1}]}, "ground_state": {"method": "r²SCAN+U", "program": "dft", "energy_above_hull_meV_per_atom": 0}, "notes_on_the_results": {"notes": ["By their coarse meshes of k-points, the list's energies can be several meV off.", "The lowest orders that were compared lie within 1 meV per magnetic atom of each other, so in this method the crystal would order only below about 10 K, if at all, unless other pairs of spins couple more strongly.", "One compound that might be among its lowest competing phases, Ba₁₇U₁₁O₄₂ (from the Materials Project, space group P-1, with 70 atoms in its primitive cell), went uncalculated, so the energy above the hull may be too low.", "Learned potentials relaxed some other structures of this formula and put them higher, and DFT didn't calculate them, so one may still be lower.", "The magnetic order is undecided, since the lowest states are too close to rank with confidence. One of them has opposed spins and no net moment, and the values are for another.", "This is the lowest state found from five collinear starts. The list's distances and energies, per U, are from rougher runs with fewer k-points, on the structure relaxed from parallel spins. With the full k-points, and relaxed only where that promised a gain, the best other state lies within 0.1 meV per U of it. In the rougher runs, an opposed order at −0.4 meV per U has a gap in r²SCAN+U that is 0.07 eV wider than parallel spins'. The list leaves out the state without moments, which lies at +861.", "The electrons with a U may settle in several states, and this is the lowest that a search found in this cell."]}}